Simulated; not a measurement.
{"formula": "LiAg2PSe4", "space_group": "I-4", "property": "Bader charges", "method": {"name": "r²SCAN, with Bader's analysis of the density", "program": "our DFT code", "known_error": "In our tests on over 100 crystals, our DFT code's and VASP's mean charges of an element differed by 0.01 e in the median, and by about 0.3 e at most, in perchlorates, where our DFT code's match a calculation with all the electrons."}, "notes": ["A Bader charge is not an oxidation state: in a salt it's usually smaller, and in an alloy it also counts how the atoms share the space.", "Our own script averages the atoms' charges, and gives any maximum of the density on a bond between two like atoms of a non-metal or metalloid to those atoms.", "The remaining notes are on the crystal's structure and ground state.", "r²SCAN puts Cu's and Ag's filled d levels too high, so such a compound's gap is typically 0.6 to 1.1 eV too narrow, and can close."], "structure": {"cell": {"a": 5.917, "c": 11.06}, "sites": [["Li", "2a", 0, 0, 0], ["Ag", "2b", 0, 0, 0.5], ["Ag", "2c", 0, 0.5, 0.25], ["P", "2d", 0, 0.5, 0.75], ["Se", "8g", 0.2083, 0.276, 0.8674]], "relaxed_in": "r²SCAN", "starting_structure": "a calculated one from the Alexandria database"}, "values": {"mean_charges_e": {"Li": 0.88, "Ag": 0.35, "P": 0.56, "Se": -0.54}, "mean_basin_volumes_Å3": {"Li": 3.8, "Ag": 23.9, "P": 15.4, "Se": 31.7}}, "ground_state": {"method": "r²SCAN", "program": "our DFT code", "energy_above_hull_meV_per_atom": 24, "magnetic_order": "none"}, "run_times": {"this_property": ["Our DFT code, r²SCAN single point with Bader charges (8 atoms, 200 k-points): 25 s on 4 vCPUs (Intel Xeon)."]}}